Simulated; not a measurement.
{"formula": "Pd8Sn2Bi", "space_group": "C2/m", "property": "Bader charges", "method": {"name": "r²SCAN, with Bader's analysis of the density", "program": "our DFT code", "known_error": "In our tests on over 100 crystals, our DFT code's and VASP's mean charges of an element differed by 0.01 e in the median, and by about 0.3 e at most, in perchlorates, where our DFT code's match a calculation with all the electrons."}, "notes": ["Sites are numbered by element in the order of the structure's list, and are given only where an element's atoms differ by 0.05 e or more.", "A Bader charge is not an oxidation state: in a salt it's usually smaller, and in an alloy it also counts how the atoms share the space.", "Our own script averages the atoms' charges, and gives any maximum of the density on a bond between two like atoms of a non-metal or metalloid to those atoms.", "Electrons between the atoms, as in an electride, count as an atom's unless the density has a maximum there.", "The values leave out spin–orbit coupling."], "structure": {"cell": {"a": 14.806, "b": 4.097, "c": 6.474, "beta": 107.85}, "sites": [["Pd", "4i", 0.0925, 0, 0.4666], ["Pd", "4i", 0.1751, 0, 0.9288], ["Pd", "4i", 0.3352, 0, 0.7608], ["Pd", "4i", 0.4669, 0, 0.2676], ["Sn", "4i", 0.296, 0, 0.3298], ["Bi", "2a", 0, 0, 0]], "relaxed_in": "r²SCAN", "starting_structure": "a calculated one from the Alexandria database"}, "values": {"mean_charges_e": {"Pd": -0.28, "Sn": 0.83, "Bi": 0.57}, "charges_of_unlike_sites_e": {"Pd1": -0.26, "Pd2": -0.3, "Pd3": -0.33, "Pd4": -0.23}, "mean_basin_volumes_Å3": {"Pd": 17.0, "Sn": 15.7, "Bi": 19.9}}, "ground_state": {"method": "r²SCAN", "program": "our DFT code", "energy_above_hull_meV_per_atom": 50, "magnetic_order": "none"}, "run_times": {"this_property": ["Our DFT code, r²SCAN single point with Bader charges (11 atoms, 450 k-points): 33 s on 16 vCPUs (Intel Xeon)."]}}